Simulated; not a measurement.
{"step": "(CH3)2NNH2* → N(CH3)2* + NH2*", "covered_by": "cod*, 2 in the cell, or 1.3 a nm²", "abbreviations": {"cod": "1,5-cyclooctadiene, C8H12"}, "face": "Ru(0001)", "about": "Part of a network of reactions for the thermal atomic layer deposition of Ru on itself. The slab was cut from the crystal at rev-vdW-DF2's lattice (a = 2.711, c = 4.276 Å), and is 6.4 Å thick, with its lowest 50% of atoms held. In rev-vdW-DF2's tests of this slab with Cl, CO and an adatom, a finer k-mesh than the energies' moved an energy of adsorption by up to 0.01 eV (0.5%), a wider cell (where the site was the same) by 0.01 eV (0.6%), and more held layers by 0.07 eV (3.3%), where the percentages are of those energies' mean size.", "method": "Plane-wave PAW DFT in our DFT code. rev-vdW-DF2 made the structures and vibrations, from starts that learned potentials proposed, and r²SCAN+rVV10, optB88-vdW and RPBE are single points on those structures. optB88-vdW is close kin to rev-vdW-DF2, so their agreement shows little. RPBE has no dispersion, so it binds large fragments too weakly, to the slab and to each other. A star marks what is adsorbed. Energies are electronic, with no zero-point energy unless they say so. PET-MAD ran with D3 dispersion. The slab is Ru100, with its lowest 50 atoms held, in a cell of 1.59 nm² by 25 Å, with a dipole correction. Its k-mesh is 2×2 shifted for structures and 3×3 shifted for energies, which are extrapolated from a Gaussian smearing of 0.2 eV. Each energy had a search for lower electronic states. rev-vdW-DF2's also tested for a magnet, and the other methods have spin only where it found one. In a bond or a structure the slab's atoms are marked (s) and the layer's (l), and z is from the slab's highest atom under the layer alone. Atoms count as bonded within 1.22 times the sum of their covalent radii plus 0.1 Å, and hollows of different stacking aren't told apart. Wavenumbers are with the slab held still, so by the reduced mass the stretch of a bond to one of its atoms is too low, by up to about half where that atom is much the lighter. The layer is held still too, so the stretch of a heavy atom's bond to one of its light atoms can be several times too low. The layer's copies are spectators, and whatever the equation names is added to them. Every structure has that same count, which stay whole on the slab but are arranged anew, and its energy is taken against the layer alone, as its own search arranged it, which needn't be the lowest way. What is added can squeeze the spectators into the rest of a small cell, which can cost more than on a wide face at this coverage. Only a metal atom that is added, bare or in a complex, may bond to spectators, and not if one of its ligands is their like. Any other bond to one counts as another species, and so as another step. Whether such a layer would form, or last at a process's temperature, isn't tested here. Each reactant and product is at its lowest found, in a cell of its own with the whole layer.", "the_layer_alone_in_rev-vdW-DF2": {"copies_by_their_bonds": {"C to 2 Ru (×4); H to 1 Ru (×4)": 1, "C to 1 Ru (×4); H to 1 Ru (×2)": 1}}, "search": "The learned potential PET-MAD began 18 scans and 40 guesses with the bonds half made, tried tops in 64 further arrangements of the spectators, and refined the lowest. DFT tried 3 of its lowest paths, and a lower one may exist. Moves between sites, of the spectators too, are taken to be faster than the step.", "known_errors": ["Against 15 barriers of small molecules on Ru, Rh, Ir and NiAl, derived from measurements (three are those of functionals that match molecular beams, one of them RPBE), the mean absolute error was 0.41 eV (46% of the mean size) in rev-vdW-DF2, 0.50 (55%) in r²SCAN+rVV10, 0.35 (39%) in optB88-vdW and 0.16 (18%) in RPBE. On average rev-vdW-DF2 put the 7 from the gas 0.56 eV (77%) too low, the 5 splittings on the surface 0.29 eV (31%) too low and the 3 recombinations 0.28 eV (22%) too high. In rev-vdW-DF2, 29 differences between them of over 0.2 eV (0.87 on average) were 58% off, and 86% had the right sign. So rev-vdW-DF2 missed our pass mark (0.2 eV and 25%, with differences under 50% off and 85% right in sign). RPBE met it. Trends between faces are barely tested. No measured case had a halogen, a precursor or a large ligand, or was on Mo or a silicide.", "That check is of clean faces. Among spectators only two values were checked, water's binding among O on Ru and CO's barrier to burning among O on Rh (with 0.44 of a layer, against the measured 0.5), and the mean absolute error was 0.18 eV (20% of the mean size) in rev-vdW-DF2, 0.33 (37%) in r²SCAN+rVV10, 0.18 (21%) in optB88-vdW and 0.27 (30%) in RPBE. These are too few for a pass.", "A lower arrangement may exist. A fragment that is no step's reactant has seldom had such a start.", "Of 161 random states and tops on covered faces, a search twice as long from another seed found one lower by over 0.1 eV for 29 (18%), by 1.12 eV at most, and only a higher one for 25. It found one for 1 of the 2 that had none.", "In 14 random cases with no spin in the narrower cells, VASP's r²SCAN+rVV10 gave the saddles' heights over their two ends within 0.008 eV of this program's on average (1.0% of their mean size), and 0.04 eV at worst."], "outcome": "The top is a saddle that was converged on DFT's forces, with a negative curvature along its mode. DFT relaxations from its two sides gave the structures before and after it. Those could stop at 0.05 eV/Å, so either may be a shelf and no true minimum.", "top_above_the_reactants_eV": {"covered": {"rev-vdW-DF2": 0.28, "r²SCAN+rVV10": 0.38, "optB88-vdW": 0.23, "RPBE": 0.28, "range": "0.15 eV, 51% of their mean size (0.15 eV without RPBE)"}, "clean": {"rev-vdW-DF2": 0.34, "r²SCAN+rVV10": 0.44, "optB88-vdW": 0.3, "RPBE": 0.34}}, "top_above_the_free_molecule_eV": {"covered": {"rev-vdW-DF2": -1.13, "r²SCAN+rVV10": -1.25, "optB88-vdW": -1.23, "RPBE": 0.23, "range": "1.48 eV, 154% of their mean size (0.12 eV without RPBE)", "signs": "differ, but only by RPBE's"}, "clean": {"rev-vdW-DF2": -1.47, "r²SCAN+rVV10": -1.63, "optB88-vdW": -1.51, "RPBE": -0.15}}, "rise_of_the_top_from_the_clean_face_eV": {"rev-vdW-DF2": 0.33, "r²SCAN+rVV10": 0.37, "optB88-vdW": 0.28, "RPBE": 0.38, "range": "0.10 eV, 29% of their mean size (0.09 eV without RPBE)", "signs": "agree"}, "rates": {"about": "By transition-state theory, at kT/h over the highest in free energy of the top and the two sides, with no tunnelling, diffusion or count of equivalent paths. Where two fragments meet, a constant is per site, and is to be multiplied by both coverages. The adsorbate's atoms vibrate harmonically on a rigid slab, with imaginary modes and those under 50 cm⁻¹ raised to that, which understates the entropy of what is loosely bound. They leave out the layer's own vibrations and the entropy of its arrangements. The products apart have no energy here, so no rise to them is counted.", "°C": [200, 300, 400], "forward": {"rev-vdW-DF2_zero_point_change_to_the_top_eV": -0.1, "rev-vdW-DF2_prefactor_over_the_top_at_300_°C_per_s": "9.0e+12", "log10_rate_constant_per_s": {"rev-vdW-DF2": [10.9, 11.3, 11.6], "r²SCAN+rVV10": [9.9, 10.5, 10.9], "optB88-vdW": [11.4, 11.8, 12.0], "RPBE": [11.0, 11.4, 11.7], "range": [1.5, 1.3, 1.1], "range_without_RPBE": [1.5, 1.3, 1.1]}}, "from_the_gas": {"about": "Of an ideal gas that is trapped at every collision, and then either leaves or takes this step, on 15 sites a nm². It assumes a free way to where the path begins, which may be a ready hole in the layer, so the real chance may be orders of magnitude lower.", "collisions_per_site_and_s_at_10_Pa": [10000.0, 9500.0, 8700.0], "log10_chance_per_collision_if_the_way_in_is_free": {"rev-vdW-DF2": [0.0, 0.0, 0.0], "r²SCAN+rVV10": [0.0, 0.0, 0.0], "optB88-vdW": [0.0, 0.0, 0.0], "RPBE": [-7.2, -6.7, -6.3], "range": [7.2, 6.7, 6.3], "range_without_RPBE": [0.0, 0.0, 0.0]}}}, "in_rev-vdW-DF2": {"apart": {"(CH3)2NNH2*": "N to 1 Ru (×2)", "NH2*": "N to 2 Ru"}, "along_the_path": {"before": {"eV_against_the_top_on_the_structures_mesh": -0.29, "parting_N5–N10_Å": 1.49, "bonded": "N to 1 Ru (×2)"}, "top": {"eV_against_the_top_on_the_structures_mesh": 0.0, "parting_N5–N10_Å": 1.87, "bonded": "N to 1 Ru (×2)"}, "after": {"eV_against_the_top_on_the_structures_mesh": -1.27, "parting_N5–N10_Å": 4.07, "bonded": "N to 1 Ru; N to 2 Ru"}}, "at_the_top": {"bonds_to_the_slab_Å": {"N5–Ru(s)": [2.14], "N10–Ru(s)": [2.04]}, "own_bonds_Å": {"C1–N5": 1.46, "N5–C6": 1.46}, "bader_charge_e": -0.15, "bader_charges_e": {"C1": 0.29, "N5": -0.74, "C6": 0.29, "N10": -0.79}, "work_function_eV": {"the_layer_alone": 3.68, "with_it": 3.18}, "wavenumbers_cm-1": "386i 67 105 133 210 216 269 281 319 345 464 497 563 810 865 876 992 1053 1098 1140 1176 1361 1380 1390 1407 1410 1420 1437 2847 2855 2917 2931 2950 2953 3291 3407", "to_the_nearest_spectators_Å": ["H3–H(l) 2.66", "H4–H(l) 3.04"], "structure_Å": "C1 0.00 0.00 2.52; H2 -0.28 0.34 3.53; H3 0.62 0.76 2.01; H4 0.61 -0.92 2.60; N5 -1.19 -0.29 1.71; C6 -2.11 -1.14 2.47; H7 -3.08 -1.19 1.95; H8 -1.71 -2.17 2.51; H9 -2.25 -0.76 3.50; N10 -2.08 1.35 1.59; H11 -1.44 1.96 2.11; H12 -2.93 1.18 2.14; Ru(s) -0.95 -0.64 -0.38; Ru(s) -2.29 1.69 -0.41; H(l) 2.19 2.69 2.94; H(l) 2.77 -2.68 1.40"}}, "notes": ["Some of the clean face's values are from a cell of another width."], "doubts": ["The barrier to getting through the layer from the gas has no estimate here, and may be what limits this step."], "run_times": ["a search for a fragment's layers with the learned potential PET-MAD (260 atoms): 7,534 s on 16 vCPUs (AMD EPYC).", "anneals by molecular dynamics, and relaxations with a learned potential, and not DFT (140 atoms): 61 s on one shared H100.", "relaxations with a learned potential, and not DFT (140 atoms): 1 s on one shared H100.", "rev-vdW-DF2 relaxation of a slab in our DFT code, 4 runs (140 atoms): 224 to 499 s each on 16 vCPUs (AMD EPYC).", "rev-vdW-DF2 single point on a slab in our DFT code, with a search for lower electronic states, 3 runs (140 to 152 atoms): 154 to 1,293 s each on 16 vCPUs (AMD EPYC, Intel Xeon).", "a search for a fragment's poses with the learned potential PET-MAD (112 atoms): 613 s on 16 vCPUs (AMD EPYC).", "a search for a step's saddles with the learned potential PET-MAD, 2 runs (112 to 152 atoms): 1,405 to 1,801 s each on 16 vCPUs (AMD EPYC).", "a search for a fragment's poses among spectators with the learned potential PET-MAD (152 atoms): 423 s on 16 vCPUs (Intel Xeon).", "rev-vdW-DF2 search for a saddle and its ends in our DFT code, with the learned potential PET-MAD choosing the steps (152 atoms): 1,899 s on 16 vCPUs (AMD EPYC).", "r²SCAN+rVV10 single point on a slab in our DFT code, with a search for lower electronic states, 2 runs (140 to 152 atoms): 514 to 619 s each on 16 vCPUs (AMD EPYC, Intel Xeon).", "optB88-vdW single point on a slab in our DFT code, with a search for lower electronic states, 2 runs (140 to 152 atoms): 122 to 165 s each on 16 vCPUs (AMD EPYC).", "RPBE single point on a slab in our DFT code, with a search for lower electronic states, 2 runs (140 to 152 atoms): 101 to 106 s each on 16 vCPUs (AMD EPYC).", "rev-vdW-DF2 force constants of an adsorbate by finite differences in our DFT code, 2 runs (152 atoms): 1,262 to 4,302 s each on 16 vCPUs (AMD EPYC, Intel Xeon)."]}